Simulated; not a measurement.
{"material": "amorphous Ti₈₀Nb₁₂Pb₈ oxide", "nominal_atomic_percent": {"Nb": 4.03, "O": 66.44, "Pb": 2.68, "Ti": 26.85}, "how_its_cells_were_made": "The learned potential PET-MAD-S 1.6 cooled 6 melts of about 100 atoms (starting temperature 2800 to 3100 K) at 61 to 68 K/ps, with its pressure corrected to DFT's, to 45% of their starting temperature, and then to 300 K in a few ps. VASP, in r²SCAN+rVV10 without spin, then relaxed each glass's atoms and volume at 0 K. Springs kept the hot anions from pairing. So fast a quench leaves more disorder than a real glass has, and the composition may really crystallise or unmix.", "cell": "Number 1 of 6. One cell's values scatter about the glass's.", "atoms_in_the_cell": {"Nb": 4, "O": 67, "Pb": 3, "Ti": 27}, "structure": {"method": "A learned potential's quench, last relaxed in r²SCAN+rVV10 by our DFT code.", "cubic_cell_side_angstrom": 10.78, "positions_angstrom": {"Nb": [[5.16, 10.56, 9.49], [4.2, 7.32, 0.29], [0.27, 9.29, 8.94], [3.12, 10.77, 7.01]], "O": [[2.53, 9.86, 0.87], [7.69, 4.29, 0.26], [3.63, 4.14, 0.1], [4.72, 8.86, 10.13], [7.51, 7.88, 5.95], [5.51, 7.13, 7.54], [9.79, 6.24, 9.89], [0.01, 10.5, 7.4], [6.89, 10.33, 8.58], [1.4, 4.69, 9.09], [6.98, 10.2, 5.95], [8.15, 7.98, 3.56], [8.6, 3.87, 8.28], [6.67, 2.36, 7.25], [10.16, 9.23, 5.0], [4.31, 0.79, 5.73], [9.75, 3.41, 5.19], [4.83, 8.4, 4.92], [10.22, 2.01, 2.61], [8.89, 1.6, 0.26], [0.41, 10.14, 2.48], [0.49, 0.97, 4.68], [5.34, 1.88, 3.37], [4.7, 3.8, 4.86], [2.3, 3.15, 4.42], [3.41, 6.0, 6.34], [7.5, 5.17, 6.32], [2.77, 7.18, 1.59], [2.27, 10.32, 8.83], [2.23, 8.71, 3.49], [7.03, 5.36, 3.76], [4.1, 0.73, 0.02], [9.72, 6.23, 5.31], [2.82, 0.98, 3.3], [9.03, 10.0, 0.99], [8.33, 0.17, 3.74], [5.62, 6.19, 0.24], [3.67, 3.8, 7.7], [9.22, 9.25, 9.32], [0.0, 2.52, 7.95], [2.11, 9.81, 5.83], [5.63, 4.78, 8.79], [8.68, 1.1, 8.69], [4.42, 1.19, 8.31], [0.04, 7.38, 2.15], [5.82, 2.59, 10.02], [10.43, 3.45, 10.73], [6.53, 10.68, 0.16], [5.0, 8.18, 2.04], [3.36, 6.64, 9.42], [1.28, 4.48, 6.49], [2.01, 1.62, 6.88], [1.58, 3.81, 2.09], [7.85, 2.8, 2.63], [9.77, 4.9, 2.28], [2.12, 2.33, 9.6], [1.35, 5.56, 4.03], [0.86, 8.2, 10.55], [3.92, 5.98, 3.66], [0.3, 0.09, 10.36], [5.51, 3.99, 1.93], [7.31, 2.76, 4.91], [1.44, 1.58, 1.16], [1.25, 5.58, 0.5], [0.61, 7.67, 8.12], [8.95, 1.3, 6.15], [4.62, 9.62, 7.59]], "Pb": [[8.74, 7.61, 1.29], [4.98, 10.76, 2.07], [7.71, 6.02, 8.71]], "Ti": [[0.1, 1.23, 6.55], [9.55, 2.69, 9.3], [0.92, 9.9, 4.33], [1.47, 8.65, 1.62], [3.94, 2.01, 4.47], [0.12, 4.88, 5.22], [4.24, 5.87, 7.97], [1.88, 3.34, 7.97], [8.93, 3.54, 1.25], [1.42, 2.15, 3.05], [10.31, 0.56, 1.25], [8.79, 1.89, 4.01], [8.13, 3.54, 6.41], [1.85, 3.75, 0.17], [7.51, 0.7, 7.19], [5.25, 2.91, 8.37], [5.53, 4.22, 0.19], [3.14, 4.93, 4.91], [8.36, 9.36, 4.72], [0.68, 6.43, 9.62], [2.21, 0.61, 10.51], [8.21, 10.71, 10.17], [5.75, 8.59, 6.42], [3.89, 7.75, 3.39], [6.22, 3.68, 3.56], [0.64, 5.61, 2.23], [7.98, 6.45, 4.84]]}}, "density": {"method": "The volume that VASP's r²SCAN+rVV10 gave after the learned potential's quench.", "known_error": "It was 4% from the measured density (root mean square) in 45 oxide glasses and dense films.", "g_per_cm3": 4.45}, "thermal_conductivity": {"method": "Calculated by the harmonic theory of Allen and Feldman, in r²SCAN+rVV10 without spin, by our plane-wave PAW DFT code. That relaxed the cell's atoms again at its volume, to 0.003 eV/Å, and found its force constants by perturbation theory, at 500 eV and Γ. They were interpolated to 4×4×4 wavevectors, with the long-ranged forces of the Born charges. A mode's diffusivity sums its couplings to the others by the heat flux, and we gave that sum's delta function a Gaussian's standard deviation of 1.2 meV, which is four spacings of the lower half of the modes. The modes have Bose–Einstein statistics, and the structure is frozen at every temperature. Anharmonicity, the long free paths of sound waves, any electrons' heat and a film's interfaces are left out.", "known_error": "It usually reads low, and it failed its check on films. For about 55 bulk oxide glasses at room temperature, it gave a median 0.8 of the measured value, and 0.65 to 1.1 for eight in ten. About a quarter of those were measured as diffusivities, which we multiplied by our own heat capacities. For 19 oxide and nitride films the median was 0.8 too, but that range was 0.5 to 1.6, and it predicted the changes between one laboratory's films no better than assuming none. In–Zn and In–Ga–Zn oxides read 0.45 to 0.75, and no oxide of Hf or Zr could be checked. Other temperatures are nearly unchecked, and the cold values can be much lower still, as Si₃N₄'s was at 100 K.", "at_300_k_w_per_m_k": 0.985, "along_x_y_and_z_at_300_k_w_per_m_k": [0.924, 0.995, 1.04], "by_temperature_w_per_m_k": {"100 K": 0.445, "150 K": 0.65, "200 K": 0.8, "250 K": 0.908, "300 K": 0.985, "400 K": 1.08, "500 K": 1.14, "600 K": 1.17}}, "dielectric_response": {"method": "Perturbation theory in r²SCAN+rVV10 by our DFT code, on a shifted 2×2×2 mesh, with the ions' part from the harmonic modes at Γ. One soft mode can dominate that part in a cell.", "known_error": "These weren't themselves checked against measurements. In 356 oxide cells both constants were a median 2% above those of a method in VASP, whose static constant erred by about 25% against measured oxides. That one was 1.6 to 1.8 times too high for five of nine films with much La or Zr, and only 0.4 to 0.6 of the four highest measured constants, those of Nb₂O₅, SrTa₂O₆, LaLuO₃ and a bismuth borate.", "electronic_dielectric_constant": 5.31, "static_dielectric_constant": 32.2, "mean_born_charges_e": {"Nb": 6.55, "O": -2.65, "Pb": 3.35, "Ti": 5.24}}, "run_times": ["r²SCAN+rVV10 relaxation, perturbation theory with a field and Allen–Feldman sums in our DFT code (101 atoms): 624 s on 16 vCPUs (AMD EPYC)."]}